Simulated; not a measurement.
{"material": "amorphous SiO₂/largely crystalline HfO₂ with an oxide layer of Pm, at 10.9×10¹⁴ cations/cm²", "family": "thinner and thicker dipole layers between amorphous silica and largely crystalline hafnia", "design": {"dopant": "Pm", "codopant": null, "share": 50, "cations": 12}, "added_cations_1e14_per_cm2": {"Pm": 10.88}, "method": "Learned potentials made this structure. NEP89 quenched the two films, and PET-MAD relaxed them, and then, with every mass set to 25 u, melted the middle of the stack at 5000 K, held it at 3200 K for 4.5 ps, cooled it to 1400 K in 9 ps and then to 100 K, and relaxed it. r²SCAN in our DFT code at 500 eV (PAW, Γ point, dipole correction) then relaxed it for up to 12 steps, towards 0.12 eV/Å. Atoms tagged 0 stayed where the potentials put them, and those tagged 2 moved as one body. The undoped stacks' and crystalline oxides' values were calculated beforehand in our DFT code, with the same PAW files. A threshold shift is the vacuum step of a blank, which is the same stack with a layer of HfO₂, less this stack's. The learned potential is poor for open 4f shells, so it melted La in place of Pm, and only the DFT relaxation tells the two apart. There Pm is trivalent, with its 4f electrons held in the core, so their levels are left out of the gap. The blank's layer has as many cations as this one. What HSE06 adds to the blank is taken from a blank with eight. No cell was tested for whether bonds still join the silica to the hafnia.", "check_against_measurements": "At this dose the method failed its check. With La, Al and Y, mean shifts from the blank were 0.37 V off, where predicting no shift gives 0.29, though the three came out in the measured order. From the stack with no layer, which wasn't the check's zero, they were 0.20 V off. The measured values were interpolated or scaled from other doses, and the other elements and quantities are unchecked at this one. No measured shift was compared for Pm.", "limits": "There is no silicon channel, gate metal or fixed charge, and the layer was put at the interface by hand. The potentials have no explicit long-range electrostatics. PET-MAD's energies favour large dipoles more than r²SCAN's do, so it probably exaggerates differences between layers. The slab's free faces can set its gap. The melt's height is fixed by an assumed volume for each oxide, which the added thickness mostly repeats.", "note": "This is one small glass. Its step scatters from glass to glass by 0.6 to 1.2 V, depending on the layer, so only the mean of many is a prediction. A state's shares are as our DFT code divides it among the atoms, and another division would give other shares.", "caution": "Some of these results are doubtful; see the notes after them.", "zero_of_the_shifts": "The blank only adds HfO₂ to HfO₂, which should shift nothing, yet its vacuum step lies 0.41 ± 0.05 V from that of the stack with no layer, for an unknown cause. So the zero of these shifts is unsure by about that much, and those from the blank were mostly more negative than the measured ones.", "threshold_shift_of_all_cells_V": {"mean": -0.833, "standard_error": 0.078, "cells": 128, "mean_from_the_stack_with_no_layer": -0.423}, "r2SCAN": {"vacuum_step_hafnia_less_silica_eV": -0.211, "slab_gap_eV": 3.591, "highest_filled_state_shares": {"Si": 0.0, "O": 0.94, "Hf": 0.06, "Pm": 0.0}, "lowest_empty_state_shares": {"Si": 0.02, "O": 0.47, "Hf": 0.39, "Pm": 0.12}, "threshold_shift_V": -0.431, "largest_force_left_eV_per_angstrom": 0.84, "dopants": {"Pm": {"effective_coordination_number": 5.7, "oxygen_bond_angstrom": 2.37, "share_of_its_oxygens_on_Si": 0.51, "share_of_its_oxygens_on_Hf": 0.51}}, "Si_O_Si_bridges": 38, "oxygens_on_one_Si": 20, "O_O_bonds": 0}, "structure_from_the_learned_potentials": {"cell_angstrom": [10.5, 10.5, 31.0], "elements": "Si Si O O Si O Si O Si Si O O O O O O Si O O Si O O Si O O O O O Si O O O O Si O O Si Si O O Si O Si Si O O Si Si O O O O O O Si O O O O O O O Si O O Si O Si Si O O Si O O O O O O Hf O Hf O O O Hf O O O O O O O Hf O O Hf O O O Hf O Hf Hf Hf Hf O Hf O Hf Hf O Hf O O O O O Hf O O Hf Hf O O Hf Hf O O O O O O O O O Hf Hf O O O Hf O Hf Hf Pm O Pm O Pm O Pm O O Pm O Pm O O O Pm O Pm Pm Pm O O O O Pm O Pm O O O", "tags": "010100001110000111011110010011111110011000011100010101100011100111101110222111122111211111221222111121221221211221212112212121111211122211211112111111111111111111111111111111", "positions_angstrom": [[4.026, 0.804, 6.022], [9.908, 4.675, 13.493], [7.85, 9.579, 5.176], [7.938, 6.876, 9.59], [6.425, 9.243, 5.934], [7.815, 1.216, 8.39], [9.622, 6.257, 5.852], [5.628, 2.714, 8.67], [4.348, 7.748, 10.656], [3.767, 4.906, 11.553], [2.729, 7.794, 10.544], [0.784, 2.546, 5.331], [5.471, 4.987, 5.383], [0.204, 5.222, 5.151], [9.85, 6.064, 7.47], [5.253, 7.49, 9.286], [6.983, 2.118, 9.467], [1.778, 9.474, 8.897], [6.724, 6.075, 7.444], [6.493, 6.484, 8.965], [10.377, 4.417, 9.57], [3.631, 4.193, 10.049], [9.511, 3.62, 10.65], [9.876, 7.841, 5.504], [8.093, 5.905, 5.342], [7.789, 2.316, 14.742], [2.8, 4.302, 5.271], [1.184, 4.244, 7.344], [8.802, 8.022, 10.406], [9.577, 8.892, 14.691], [1.437, 6.541, 8.783], [2.32, 1.561, 9.56], [8.47, 4.936, 14.199], [4.822, 4.116, 8.924], [5.987, 5.059, 9.59], [3.598, 0.368, 7.556], [8.024, 10.09, 8.3], [1.445, 8.018, 9.539], [4.613, 6.346, 11.528], [4.524, 2.376, 5.866], [1.084, 0.961, 5.635], [5.212, 10.276, 5.55], [9.383, 9.387, 5.746], [0.098, 10.148, 14.535], [10.42, 8.014, 10.212], [4.816, 3.811, 12.229], [1.238, 4.073, 5.732], [2.177, 0.593, 8.344], [4.113, 4.438, 7.523], [6.099, 7.739, 16.497], [6.049, 7.687, 5.535], [4.921, 9.088, 11.308], [2.629, 0.649, 5.154], [8.232, 9.482, 9.794], [5.74, 7.974, 14.897], [6.734, 9.429, 7.536], [9.28, 9.691, 7.351], [1.032, 0.646, 7.222], [8.038, 3.248, 10.051], [2.086, 1.815, 12.586], [3.122, 5.025, 15.759], [10.432, 10.447, 5.053], [4.257, 4.004, 5.966], [10.322, 0.558, 13.178], [0.193, 3.249, 13.644], [0.492, 1.954, 12.654], [10.232, 2.304, 11.241], [0.467, 5.274, 8.364], [7.039, 3.317, 15.748], [1.664, 9.618, 14.626], [6.62, 2.265, 17.011], [6.55, 6.152, 5.849], [5.447, 9.74, 25.135], [7.913, 8.32, 23.792], [2.897, 9.863, 25.248], [8.93, 8.087, 19.59], [3.007, 10.032, 17.883], [0.086, 1.125, 23.207], [3.642, 10.369, 14.71], [10.42, 9.891, 25.291], [9.749, 1.317, 24.938], [10.212, 0.57, 15.818], [0.167, 8.202, 23.252], [4.049, 9.875, 21.431], [9.516, 4.654, 24.805], [1.186, 2.882, 21.625], [0.458, 7.324, 16.777], [0.197, 4.737, 23.191], [3.87, 3.08, 21.514], [9.232, 2.985, 21.045], [3.008, 6.521, 25.176], [7.937, 4.468, 23.621], [5.13, 1.193, 21.252], [0.512, 2.98, 25.085], [8.382, 6.346, 25.266], [6.668, 9.925, 23.565], [8.404, 9.513, 17.578], [3.696, 8.342, 19.558], [5.398, 4.776, 23.154], [2.457, 2.931, 20.026], [5.476, 1.264, 23.329], [4.969, 7.94, 21.077], [4.152, 8.203, 24.686], [1.842, 2.976, 23.559], [7.754, 9.839, 19.576], [2.664, 8.23, 23.272], [1.553, 9.926, 23.642], [1.253, 9.959, 21.6], [4.204, 1.017, 24.939], [10.214, 1.21, 21.016], [1.19, 1.209, 19.561], [9.574, 7.996, 24.843], [0.322, 6.406, 25.147], [6.618, 10.225, 21.487], [2.742, 4.768, 23.332], [6.499, 6.407, 21.645], [5.729, 1.707, 25.947], [5.23, 4.574, 21.076], [8.909, 0.989, 19.309], [8.599, 2.926, 25.647], [6.878, 6.295, 23.749], [10.322, 4.726, 21.102], [7.987, 0.836, 24.217], [6.288, 8.015, 19.496], [4.271, 4.904, 24.84], [7.777, 6.491, 20.049], [9.119, 6.476, 21.613], [6.687, 9.154, 14.31], [5.398, 8.219, 23.069], [3.428, 2.981, 25.01], [3.758, 3.883, 18.722], [1.065, 8.565, 19.515], [6.39, 1.286, 10.706], [5.5, 6.733, 25.123], [2.682, 1.112, 23.418], [1.635, 6.43, 23.578], [2.582, 10.022, 20.002], [9.198, 9.936, 21.27], [5.96, 4.259, 25.627], [1.168, 4.44, 19.581], [4.785, 8.859, 17.835], [6.266, 2.714, 20.608], [10.335, 8.21, 21.14], [6.789, 2.774, 24.707], [3.304, 3.424, 14.233], [5.62, 3.864, 15.12], [0.233, 9.619, 17.571], [5.032, 10.214, 16.2], [2.205, 6.465, 19.075], [4.01, 6.153, 20.801], [6.876, 9.926, 12.156], [2.511, 5.003, 12.493], [4.643, 0.64, 13.223], [5.114, 5.348, 17.072], [6.193, 6.582, 14.218], [8.948, 6.814, 15.698], [3.707, 1.273, 19.772], [3.66, 7.186, 17.283], [4.163, 8.284, 14.576], [7.63, 0.244, 15.864], [0.232, 5.889, 14.146], [4.387, 1.634, 17.554], [6.77, 5.147, 12.675], [3.943, 1.45, 11.157], [5.917, 10.488, 18.775], [1.177, 6.52, 21.405], [9.113, 5.143, 19.42], [9.32, 4.669, 11.903], [7.936, 3.172, 18.968], [8.22, 7.994, 11.887], [2.138, 6.958, 15.126], [7.629, 4.562, 16.665], [3.129, 1.565, 15.594], [6.363, 5.097, 19.356]]}, "structure_after_r2SCAN": {"cell_angstrom": [10.5, 10.5, 31.0], "elements": "Si Si O O Si O Si O Si Si O O O O O O Si O O Si O O Si O O O O O Si O O O O Si O O Si Si O O Si O Si Si O O Si Si O O O O O O Si O O O O O O O Si O O Si O Si Si O O Si O O O O O O Hf O Hf O O O Hf O O O O O O O Hf O O Hf O O O Hf O Hf Hf Hf Hf O Hf O Hf Hf O Hf O O O O O Hf O O Hf Hf O O Hf Hf O O O O O O O O O Hf Hf O O O Hf O Hf Hf Pm O Pm O Pm O Pm O O Pm O Pm O O O Pm O Pm Pm Pm O O O O Pm O Pm O O O", "tags": "010100001110000111011110010011111110011000011100010101100011100111101110222111122111211111221222111121221221211221212112212121111211122211211112111111111111111111111111111111", "positions_angstrom": [[4.026, 0.804, 6.022], [9.783, 5.138, 13.315], [7.85, 9.579, 5.176], [7.891, 6.946, 9.641], [6.425, 9.243, 5.934], [7.815, 1.216, 8.39], [9.622, 6.257, 5.852], [5.628, 2.714, 8.67], [4.345, 7.668, 10.656], [3.648, 4.89, 11.509], [2.738, 7.844, 10.532], [0.784, 2.546, 5.331], [5.471, 4.987, 5.383], [0.204, 5.222, 5.151], [9.85, 6.064, 7.47], [5.197, 7.448, 9.248], [6.938, 2.082, 9.473], [1.733, 9.467, 8.87], [6.724, 6.075, 7.444], [6.484, 6.482, 8.978], [10.248, 4.538, 9.555], [3.684, 4.059, 10.057], [9.338, 3.798, 10.624], [9.876, 7.841, 5.504], [8.093, 5.905, 5.342], [7.021, 2.887, 14.69], [2.8, 4.302, 5.271], [1.184, 4.244, 7.344], [8.783, 8.065, 10.464], [8.834, 9.875, 14.231], [1.434, 6.536, 8.801], [2.354, 1.526, 9.583], [8.451, 5.239, 14.227], [4.848, 4.112, 8.909], [5.99, 5.051, 9.572], [3.598, 0.368, 7.556], [8.024, 10.09, 8.3], [1.428, 8.023, 9.55], [4.56, 6.246, 11.486], [4.524, 2.376, 5.866], [1.084, 0.961, 5.635], [5.212, 10.276, 5.55], [9.383, 9.387, 5.746], [-0.309, 10.729, 14.563], [10.397, 8.022, 10.24], [4.519, 3.785, 12.404], [1.238, 4.073, 5.732], [2.177, 0.593, 8.344], [4.113, 4.438, 7.523], [5.302, 7.851, 16.501], [6.049, 7.687, 5.535], [5.037, 8.895, 11.392], [2.629, 0.649, 5.154], [8.204, 9.514, 9.821], [5.228, 8.045, 14.875], [6.734, 9.429, 7.536], [9.28, 9.691, 7.351], [1.032, 0.646, 7.222], [7.948, 3.237, 10.029], [2.026, 2.086, 12.582], [2.538, 5.552, 15.559], [10.432, 10.447, 5.053], [4.257, 4.004, 5.966], [10.117, 1.288, 13.347], [0.244, 3.811, 13.534], [0.464, 2.421, 12.623], [10.229, 2.595, 11.198], [0.467, 5.274, 8.364], [6.262, 3.506, 15.99], [1.193, 9.997, 14.536], [6.086, 2.281, 17.051], [6.55, 6.152, 5.849], [4.689, 10.174, 25.068], [7.155, 8.754, 23.726], [2.139, 10.297, 25.182], [8.267, 8.568, 19.419], [2.491, 10.446, 17.78], [-0.668, 1.577, 23.13], [3.267, 10.667, 14.586], [9.662, 10.325, 25.225], [8.991, 1.751, 24.872], [9.751, 0.848, 15.997], [-0.601, 8.632, 23.176], [3.275, 10.356, 21.369], [8.758, 5.088, 24.739], [0.492, 3.33, 21.519], [-0.498, 7.997, 16.15], [-0.567, 5.184, 23.102], [3.159, 3.568, 21.324], [8.539, 3.442, 20.972], [2.25, 6.955, 25.109], [7.179, 4.902, 23.555], [4.446, 1.552, 21.038], [-0.246, 3.414, 25.018], [7.624, 6.78, 25.2], [5.91, 10.359, 23.499], [7.43, 10.051, 17.5], [3.04, 8.797, 19.54], [4.66, 5.238, 23.089], [1.743, 3.367, 19.872], [4.718, 1.698, 23.263], [4.349, 8.465, 21.023], [3.394, 8.637, 24.62], [1.084, 3.41, 23.493], [7.014, 10.33, 19.549], [1.906, 8.664, 23.206], [0.795, 10.36, 23.575], [0.52, 10.371, 21.499], [3.446, 1.451, 24.873], [9.51, 1.659, 20.936], [0.471, 1.641, 19.49], [8.816, 8.43, 24.777], [-0.436, 6.84, 25.081], [5.849, 10.476, 21.439], [1.984, 5.202, 23.265], [5.86, 6.908, 21.56], [4.971, 2.141, 25.88], [4.579, 4.993, 21.056], [8.156, 1.474, 19.288], [7.841, 3.36, 25.581], [6.12, 6.729, 23.682], [9.628, 5.17, 20.995], [7.229, 1.27, 24.151], [5.606, 8.48, 19.36], [3.513, 5.338, 24.774], [7.092, 6.939, 19.902], [8.45, 6.952, 21.451], [6.352, 9.134, 14.364], [4.633, 8.633, 23.021], [2.67, 3.415, 24.943], [3.066, 4.182, 18.432], [0.403, 8.928, 19.376], [6.296, 1.278, 10.724], [4.742, 7.167, 25.056], [1.924, 1.546, 23.351], [0.877, 6.864, 23.511], [1.861, 10.467, 19.873], [8.47, 10.364, 21.186], [5.202, 4.693, 25.56], [0.531, 4.965, 19.51], [4.135, 9.151, 17.785], [5.621, 3.162, 20.632], [9.641, 8.661, 21.05], [6.031, 3.208, 24.641], [2.759, 3.843, 14.216], [4.827, 4.027, 15.373], [-0.811, 9.683, 17.581], [4.587, 10.496, 16.148], [1.671, 6.921, 19.273], [3.382, 6.615, 20.756], [6.736, 9.935, 12.152], [2.264, 5.041, 12.207], [4.508, 0.641, 13.152], [4.34, 5.658, 17.088], [5.862, 6.675, 14.235], [8.447, 7.601, 14.516], [2.961, 1.719, 19.646], [2.852, 7.591, 17.315], [3.694, 8.495, 14.48], [7.067, 0.542, 15.626], [-0.003, 6.561, 13.601], [3.768, 1.89, 17.48], [6.451, 4.754, 13.287], [3.87, 1.687, 11.23], [5.122, 11.068, 19.047], [0.5, 6.993, 21.355], [8.376, 5.519, 19.352], [9.015, 4.842, 11.844], [7.185, 3.6, 19.008], [8.246, 8.108, 11.983], [1.578, 7.479, 15.168], [6.757, 4.757, 16.853], [2.764, 1.89, 15.397], [5.63, 5.53, 19.313]]}, "notes_on_the_results": {"known_limit": "Where our DFT code holds a lanthanide's 4f shell in the core, it uses pslibrary's PAW files with an added f projector. That projector was set by agreement with VASP, so a repeat in VASP isn't wholly independent. "}, "run_times": ["melt and quench of 2 cells with the learned potential PET-MAD, 64 runs (174 atoms): 4,081 to 6,000 s each on 4 vCPUs (AMD EPYC).", "r²SCAN relaxation in our DFT code, 128 runs (174 atoms): 169 to 997 s each on 16 vCPUs (AMD EPYC, Intel Xeon).", "HSE06 single point in our DFT code, 4 runs (174 atoms): 548 to 1,548 s each on 16 vCPUs (AMD EPYC, Intel Xeon)."]}